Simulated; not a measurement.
{"step": "Hf(cyclo[CCHCHCHCH])Cl3* → HfCl3* + cyclo[CCHCHCHCH]*", "face": "HfN(100)", "about": "Part of a network of reactions for the thermal atomic layer deposition of HfN on itself. The slab was cut from the crystal at rev-vdW-DF2's lattice (a = 4.529 Å), and is 6.9 Å thick, with its lowest 50% of atoms held and Hf and N outermost. In rev-vdW-DF2 it had the lowest surface energy of 6 endings with the film's own formula, of 6 low-index faces that aren't polar, each in its smallest cell. In rev-vdW-DF2's tests of this slab with Cl, CO and an adatom, a finer k-mesh than the energies' moved an energy of adsorption by up to 0.02 eV (1.1%), a wider cell (where the site was the same) by 0.01 eV (0.6%), and more held layers by 0.07 eV (3.0%), where the percentages are of those energies' mean size. Its low work function can bring the program's warning of density in the vacuum, but 7.5 Å more vacuum moved the energies of NH₃, NH₂ and Br by at most 0.001 eV (0.1% of their binding). Vibrations are taken on a rigid slab, so by the reduced mass the stretch of a bond to one of its N, other than H's, can be a quarter or more too low.", "method": "Plane-wave PAW DFT in our DFT code. rev-vdW-DF2 made the structures and vibrations, from starts that learned potentials proposed, and r²SCAN+rVV10, optB88-vdW and RPBE are single points on those structures. optB88-vdW is close kin to rev-vdW-DF2, so their agreement shows little, and RPBE has no dispersion, so it binds large fragments too weakly. A star marks what is adsorbed. Each fragment is alone in its cell on a clean face, where a film that grows is crowded and rough. Energies are electronic, with no zero-point energy unless they say so. The slab is Hf40N40, with its lowest 40 atoms held, in a cell of 1.03 nm² by 25 Å, with a dipole correction. Its k-mesh is 2×2 shifted for structures and 3×3 for energies, which are extrapolated from a Gaussian smearing of 0.2 eV. Each energy had a search for lower electronic states. rev-vdW-DF2's also tested for a magnet, and the other methods have spin only where it found one. Wavenumbers are with the slab held still, so by the reduced mass the stretch of a bond to one of its atoms is too low, by up to about half where that atom is much the lighter. Reactants and products are each at their lowest found, and apart, from runs that aren't among those timed here. Atoms count as bonded within 1.22 times the sum of their covalent radii plus 0.1 Å, and hollows of different stacking aren't told apart.", "search": "The learned potential PET-MAD began 32 scans, and refined the lowest, which it also tried at 24 other places. Another learned potential climbed from 32 copies of the lowest tops. DFT tried 2 of the lowest paths, and a lower one may exist. Moves between sites and conformers are taken to be faster than the step. One calculator jumped between all these structures, which is the likely cause of any warning on its trajectory's energy.", "known_errors": ["Against 15 barriers of small molecules on Ru, Rh, Ir and NiAl, derived from measurements (three are those of functionals that match molecular beams, one of them RPBE), the mean absolute error was 0.41 eV (46% of the mean size) in rev-vdW-DF2, 0.50 (55%) in r²SCAN+rVV10, 0.35 (39%) in optB88-vdW and 0.16 (18%) in RPBE. On average rev-vdW-DF2 put the 7 from the gas 0.56 eV (77%) too low, the 5 splittings on the surface 0.29 eV (31%) too low and the 3 recombinations 0.28 eV (22%) too high. In rev-vdW-DF2, 29 differences between them of over 0.2 eV (0.87 on average) were 58% off, and 86% had the right sign. So rev-vdW-DF2 missed our pass mark (0.2 eV and 25%, with differences under 50% off and 85% right in sign). RPBE met it. Trends between faces are barely tested. No measured case had a halogen, a precursor or a large ligand, or was on Mo or a silicide.", "In all 26 whole reactions that were checked against tabulated enthalpies (of metal halides, carbonyls and RuO₄), all four methods put the way from the gaseous precursor to the film too far uphill, by a mean 1.6 to 1.9 eV a molecule (47% to 57% of the mean size). Their spread doesn't show this error, and how it's shared among the steps is unknown.", "A random 162 steps were searched again on PET-MAD alone, about three times as hard and from another seed. In rev-vdW-DF2 its top was over 0.1 eV lower (about 14% of a typical barrier) in 24, and that much higher in 11. Only 10 of the lower ones were converged saddles that lead to the products, and those were at most 0.5 eV lower.", "As a test of the program alone, VASP made r²SCAN+rVV10 single points on the same structures for 1099 steps of smaller fragments without spin. Its barriers differed from our DFT code's by a mean 0.004 eV (0.6% of their mean size), and by at most 0.03."], "outcome": "The top is a saddle that was converged on DFT's forces, with a negative curvature along its mode. DFT relaxations from its two sides gave the structures before and after it. Those could stop at 0.05 eV/Å, so either may be a shelf and no true minimum.", "top_above_the_reactants_eV": {"optB88-vdW": 2.31, "RPBE": 2.17}, "reaction_energy_eV": {"rev-vdW-DF2": 1.5, "r²SCAN+rVV10": 1.35, "optB88-vdW": 1.47, "RPBE": 1.27, "range": "0.23 eV, 16% of their mean size (0.15 eV without RPBE)", "signs": "agree"}, "rates": {"about": "By transition-state theory, at kT/h over the highest in free energy of the top and the two sides, with no tunnelling, diffusion or count of equivalent paths. Where two fragments meet, a constant is per site, and is to be multiplied by both coverages. The adsorbate's atoms vibrate harmonically on a rigid slab, with imaginary modes and those under 50 cm⁻¹ raised to that, which understates the entropy of what is loosely bound.", "°C": [200, 300, 400], "forward": {"rev-vdW-DF2_zero_point_change_to_the_top_eV": -0.05, "rev-vdW-DF2_prefactor_over_the_top_at_300_°C_per_s": "1.6e+13", "log10_rate_constant_per_s": {"rev-vdW-DF2": [-11.3, -7.0, -4.0], "r²SCAN+rVV10": [-11.3, -7.0, -4.0], "optB88-vdW": [-10.8, -6.6, -3.6], "RPBE": [-9.4, -5.5, -2.7], "range": [1.9, 1.5, 1.3], "range_without_RPBE": [0.5, 0.4, 0.4]}}, "backward": {"rev-vdW-DF2_zero_point_change_to_the_top_eV": -0.02, "rev-vdW-DF2_prefactor_over_the_top_at_300_°C_per_s": "4.4e+12", "log10_rate_constant_per_s": {"rev-vdW-DF2": [3.7, 5.3, 6.4], "r²SCAN+rVV10": [2.2, 4.0, 5.3], "optB88-vdW": [3.9, 5.4, 6.5], "RPBE": [3.2, 4.9, 6.0], "range": [1.7, 1.4, 1.2], "range_without_RPBE": [1.7, 1.4, 1.2]}}}, "in_rev-vdW-DF2": {"apart": {"Hf(cyclo[CCHCHCHCH])Cl3*": "Hf to 4 Hf and 1 N; C to 1 Hf; Cl to 1 Hf (×3)", "HfCl3*": "Hf to 4 Hf and 1 N; Cl to 1 Hf (×3)", "cyclo[CCHCHCHCH]*": "C to 1 Hf (×3)"}, "along_the_path": {"before": {"parting_Hf1–C2_Å": 2.3, "bonded": "Hf to 4 Hf and 1 N; C to 1 Hf; Cl to 1 Hf (×3)"}, "top": {"eV_against_the_top_on_the_structures_mesh": 0.0, "parting_Hf1–C2_Å": 4.42, "bonded": "Hf to 4 Hf and 1 N; C to 2 Hf; C to 1 Hf (×4); Cl to 1 Hf (×2)"}, "after": {"eV_against_the_top_on_the_structures_mesh": -0.38, "parting_Hf1–C2_Å": 5.19, "bonded": "Hf to 4 Hf and 1 N; C to 1 Hf (×3); Cl to 1 Hf (×2)"}}, "at_the_top": {"bonds_to_the_slab_Å": {"Hf1–N(s)": [2.24], "Hf1–Hf(s)": [2.97, 3.27, 3.28, 3.62], "C2–Hf(s)": [2.39, 2.6], "C3–Hf(s)": [2.57], "C5–Hf(s)": [2.73], "C7–Hf(s)": [2.69], "C9–Hf(s)": [2.54], "Cl11–Hf(s)": [2.59], "Cl13–Hf(s)": [2.58]}, "own_bonds_Å": {"C2–C3": 1.44, "C3–C5": 1.43, "C5–C7": 1.43, "C2–C9": 1.45, "C7–C9": 1.43, "Hf1–Cl11": 2.5, "Hf1–Cl12": 2.37, "Hf1–Cl13": 2.49}, "bader_charge_e": -1.72, "bader_charges_e": {"Hf1": 1.51, "C2": -0.46, "C3": -0.21, "C5": -0.2, "C7": -0.2, "C9": -0.24, "Cl11": -0.7, "Cl12": -0.65, "Cl13": -0.69}, "work_function_eV": {"clean": 2.87, "with_it": 4.5}, "d_band_centre_of_the_bonded_atoms_when_clean_eV": 1.44, "largest_move_of_a_slab_atom_Å": 0.29, "wavenumbers_cm-1": "42i 34 54 68 72 87 104 121 132 135 209 211 228 264 268 272 313 327 567 618 692 714 741 763 794 828 971 987 1021 1061 1113 1248 1295 1337 1365 2963 2994 3045 3061", "structure_Å": "Hf1 0.00 0.00 2.27; C2 4.26 -1.15 2.02; C3 3.38 -2.26 2.27; H4 2.29 -2.21 2.42; C5 4.13 -3.46 2.48; H6 3.75 -4.40 2.90; C7 5.52 -3.10 2.46; H8 6.32 -3.72 2.89; C9 5.58 -1.70 2.22; H10 6.50 -1.11 2.36; Cl11 -0.60 -2.41 2.56; Cl12 -1.29 0.60 4.17; Cl13 1.54 1.94 2.54; Hf(s) -1.69 0.83 -0.03; Hf(s) 1.43 1.83 -0.04; Hf(s) 2.57 -1.26 0.05; Hf(s) -0.60 -2.27 -0.03; N(s) 0.45 -0.24 0.09; Hf(s) 5.41 -0.28 0.12; Hf(s) 3.47 -4.26 -0.06; Hf(s) 6.46 -3.25 -0.05"}}, "run_times": ["a search for a fragment's poses with the learned potential PET-MAD (93 atoms): 869 s on 16 vCPUs (Intel Xeon).", "a search for a step's saddles with the learned potential PET-MAD (93 atoms): 1,132 s on 16 vCPUs (AMD EPYC).", "rev-vdW-DF2 search for a saddle and its ends in our DFT code, with the learned potential PET-MAD choosing the steps, 2 runs (93 atoms): 768 to 2,834 s each on 16 vCPUs (AMD EPYC).", "rev-vdW-DF2 relaxation of a slab in our DFT code (80 atoms): 41 s on 16 vCPUs (AMD EPYC).", "rev-vdW-DF2 single point on a slab in our DFT code, with a search for lower electronic states, 3 runs (80 to 93 atoms): 50 to 714 s each on 16 vCPUs (AMD EPYC, Intel Xeon).", "r²SCAN+rVV10 single point on a slab in our DFT code, with a search for lower electronic states, 2 runs (80 to 93 atoms): 185 to 370 s each on 16 vCPUs (AMD EPYC).", "optB88-vdW single point on a slab in our DFT code, with a search for lower electronic states, 2 runs (80 to 93 atoms): 68 to 100 s each on 16 vCPUs (AMD EPYC).", "RPBE single point on a slab in our DFT code, with a search for lower electronic states, 2 runs (80 to 93 atoms): 60 to 129 s each on 16 vCPUs (AMD EPYC).", "searches for saddles and their ends with a learned potential, and not DFT (93 atoms): 40 s on one shared H100.", "rev-vdW-DF2 force constants of an adsorbate by finite differences in our DFT code, 3 runs (93 atoms): 550 to 976 s each on 16 vCPUs (AMD EPYC, Intel Xeon)."]}